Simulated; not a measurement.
{"formula": "Zr2RuZn3", "space_group": "R-3m", "property": "Bader charges", "method": {"name": "r²SCAN, with Bader's analysis of the density", "program": "our DFT code", "known_error": "In our tests on over 100 crystals, our DFT code's and VASP's mean charges of an element differed by 0.01 e in the median, and by about 0.3 e at most, in perchlorates, where our DFT code's match a calculation with all the electrons."}, "notes": ["A Bader charge is not an oxidation state: in a salt it's usually smaller, and in an alloy it also counts how the atoms share the space.", "Our own script averages the atoms' charges, and gives any maximum of the density on a bond between two like atoms of a non-metal or metalloid to those atoms.", "Electrons between the atoms, as in an electride, count as an atom's unless the density has a maximum there."], "caution": "The crystal's structure or ground state is in some doubt; see the notes after the results.", "values": {"mean_charges_e": {"Zr": 1.29, "Ru": -1.35, "Zn": -0.41}, "mean_basin_volumes_Å3": {"Zr": 15.7, "Ru": 21.2, "Zn": 15.1}}, "structure": {"cell": {"a": 5.124, "c": 12.921}, "sites": [["Zr", "6c", 0, 0, 0.3734], ["Ru", "3a", 0, 0, 0], ["Zn", "9d", 0.5, 0, 0.5]], "relaxed_in": "r²SCAN", "starting_structure": "a calculated one from the Alexandria database"}, "ground_state": {"method": "r²SCAN", "program": "our DFT code", "energy_above_hull_meV_per_atom": 85, "magnetic_order": "ferrimagnetic"}, "notes_on_the_results": {"notes": ["The remaining notes are on the crystal's structure and ground state.", "DFT often gives a metal weak moments that the real one lacks, so this one's may not be real."]}, "run_times": {"this_property": ["Our DFT code, r²SCAN single point with Bader charges (6 atoms, 1,024 k-points, spin-polarised): 68 s on 4 vCPUs (AMD EPYC)."]}}